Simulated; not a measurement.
{"formula": "SrRhGa2", "space_group": "Pnma", "property": "plasma frequency and Fermi velocity", "method": {"name": "r²SCAN", "program": "The DFT code and BoltzTraP2 26.3.1", "known_error": "In our tests on 28 metals, its plasma frequencies missed the measured ones by 13% in the median and were mostly too high, most of all in the magnets Fe and FeSn, at 1.7 and 2.6 times the measured."}, "notes": ["BoltzTraP2 interpolated the bands from 777 irreducible k-points. The sums over the Fermi surface are at 300 K, without spin–orbit coupling. The plasma frequency is Drude's, unscreened. All electrons are taken to have one mean free path λ, which isn't calculated. Correlations that make electrons heavier are left out."], "values": {"plasma_frequency_eV": 1.96, "rms_fermi_velocity_1e5_m_per_s": 3.39, "resistivity_times_mean_free_path_1e-16_ohm_m2": 45.3, "lowest_plasma_frequency_eV": 1.44, "highest_plasma_frequency_eV": 2.45, "resistivity_times_mean_free_path_along_best_axis_1e-16_ohm_m2": 32.8, "resistivity_times_mean_free_path_along_worst_axis_1e-16_ohm_m2": 70.3}, "structure": {"cell": {"a": 7.604, "b": 6.787, "c": 6.241}, "sites": [["Sr", "4c", 0.0337, 0.25, 0.1113], ["Rh", "4c", 0.3558, 0.25, 0.8436], ["Ga", "8d", 0.1508, 0.0601, 0.5854]], "relaxed_in": "r²SCAN", "starting_structure": "a calculated one from the Alexandria database"}, "ground_state": {"method": "r²SCAN", "program": "dft", "energy_above_hull_meV_per_atom": 58, "magnetic_order": "none"}, "notes_on_the_results": {"notes": ["The plasma frequency is 2.45 eV along a, 1.85 along c and 1.44 along b, with a root mean square of 1.96. On their own k-mesh, these sums have 0.26 states per eV and atom at the Fermi level.", "The resistivity times λ is 32.8 × 10⁻¹⁶ Ω m² along a, 46.6 along c and 70.3 along b, with a harmonic mean of 45.3."]}, "run_times": {"this_property": ["r²SCAN single point with band energies, 7 runs (16 atoms, 150 k-points): from 31 s (bands at 300 k-points) to 63 s (bands at 128 k-points) on 16 vCPUs (Intel Xeon), summing to 5.4 min.", "BoltzTraP2, band interpolation and Boltzmann transport, 4 runs (16 atoms, 6 bands): from 3 s (54 irreducible k-points) to 5 s (777 irreducible k-points) on 4 vCPUs (Intel Xeon), summing to 14 s.", "Together these used 88 vCPU-minutes."]}}